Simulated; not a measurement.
{"material": "amorphous Hf₈₃Lu₁₇ oxynitride with 50% N", "nominal_atomic_percent": {"Hf": 32.78, "Lu": 6.71, "N": 30.25, "O": 30.25}, "how_its_cells_were_made": "The learned potential PET-MAD-S 1.6 cooled 6 melts of about 102 atoms (starting temperature 4300 to 4500 K) at 96 to 290 K/ps, with its pressure corrected to DFT's, to 45% of their starting temperature, and then to 300 K in a few ps. VASP, in r²SCAN+rVV10 without spin, then relaxed each glass's atoms and volume at 0 K. Springs kept the hot anions from pairing. So fast a quench leaves more disorder than a real glass has, and the composition may really crystallise or unmix.", "cell": "Number 1 of 6. One cell's values scatter about the glass's.", "atoms_in_the_cell": {"Hf": 33, "Lu": 7, "N": 31, "O": 30}, "structure": {"method": "A learned potential's quench, last relaxed in r²SCAN+rVV10 by our DFT code.", "cubic_cell_side_angstrom": 10.89, "positions_angstrom": {"Hf": [[10.65, 2.73, 1.04], [6.54, 3.9, 4.16], [6.23, 6.5, 6.35], [5.68, 10.66, 3.9], [3.18, 0.44, 6.76], [0.75, 0.56, 3.48], [5.24, 4.35, 1.37], [8.55, 5.19, 0.95], [3.37, 2.58, 4.41], [2.22, 5.66, 0.77], [8.57, 1.26, 5.0], [5.83, 4.48, 8.86], [3.65, 8.47, 5.52], [8.53, 7.12, 8.51], [0.39, 9.94, 8.16], [7.54, 2.14, 1.54], [5.72, 7.32, 10.79], [0.37, 10.66, 0.43], [3.23, 10.29, 9.49], [5.83, 1.09, 10.02], [10.71, 4.68, 9.03], [9.08, 9.18, 5.6], [0.79, 6.73, 6.18], [2.32, 2.68, 9.64], [3.14, 4.24, 6.99], [3.18, 8.62, 1.66], [8.73, 1.93, 9.18], [0.45, 4.04, 3.85], [10.75, 7.59, 10.76], [0.4, 2.09, 6.98], [8.53, 9.82, 10.08], [6.38, 9.5, 7.56], [8.77, 10.1, 2.58]], "Lu": [[7.05, 7.35, 3.34], [3.41, 1.76, 1.51], [6.11, 1.67, 6.92], [8.9, 4.52, 6.2], [3.38, 5.8, 3.76], [3.02, 7.47, 8.76], [0.06, 7.25, 3.08]], "N": [[4.29, 1.08, 3.36], [10.22, 0.91, 1.97], [9.7, 9.27, 0.86], [7.47, 2.86, 5.7], [5.61, 2.35, 0.81], [9.98, 4.05, 2.37], [9.72, 3.17, 7.96], [9.95, 10.66, 4.31], [9.87, 8.58, 8.97], [2.27, 4.32, 5.12], [7.32, 5.61, 4.85], [6.65, 2.57, 8.87], [10.07, 0.4, 9.74], [7.04, 8.32, 9.45], [9.0, 8.28, 3.78], [8.89, 3.06, 0.02], [1.47, 7.61, 1.35], [4.6, 4.01, 3.41], [7.49, 1.03, 3.28], [4.86, 0.09, 8.24], [2.48, 9.31, 7.32], [4.09, 2.33, 6.29], [1.85, 0.97, 8.3], [4.22, 8.89, 10.73], [7.29, 10.73, 5.86], [1.45, 3.66, 8.01], [4.07, 6.43, 1.51], [9.38, 5.96, 10.01], [1.42, 9.38, 10.0], [7.68, 8.02, 6.68], [7.16, 4.07, 2.25]], "O": [[1.46, 1.57, 0.33], [7.17, 6.85, 1.34], [9.91, 6.56, 1.49], [4.63, 10.22, 5.66], [10.81, 8.52, 6.41], [1.61, 2.43, 3.0], [7.41, 5.42, 7.78], [2.53, 6.29, 7.09], [4.92, 8.02, 7.18], [4.93, 6.99, 4.78], [7.5, 0.1, 8.64], [10.58, 5.75, 4.79], [4.05, 9.04, 3.47], [4.66, 6.3, 9.41], [3.76, 1.07, 10.42], [5.06, 4.97, 6.97], [1.74, 1.1, 5.36], [1.82, 10.35, 2.16], [3.98, 3.57, 8.92], [1.97, 7.49, 4.63], [7.42, 0.39, 0.31], [10.31, 2.8, 5.22], [10.24, 5.94, 7.42], [6.74, 9.4, 2.72], [3.28, 3.8, 0.69], [1.4, 6.37, 9.79], [10.17, 0.39, 6.96], [0.9, 4.0, 10.67], [1.56, 5.32, 2.64], [6.45, 5.1, 10.69]]}}, "density": {"method": "The volume that VASP's r²SCAN+rVV10 gave after the learned potential's quench.", "known_error": "It was 4% from the measured density (root mean square) in 45 oxide glasses and dense films.", "g_per_cm3": 10.3}, "thermal_conductivity": {"method": "Calculated by the harmonic theory of Allen and Feldman, in r²SCAN+rVV10 without spin, by our plane-wave PAW DFT code. That relaxed the cell's atoms again at its volume, to 0.003 eV/Å, and found its force constants by perturbation theory, at 500 eV and Γ. They were interpolated to 4×4×4 wavevectors, with the long-ranged forces of the Born charges. A mode's diffusivity sums its couplings to the others by the heat flux, and we gave that sum's delta function a Gaussian's standard deviation of 1.1 meV, which is four spacings of the lower half of the modes. The modes have Bose–Einstein statistics, and the structure is frozen at every temperature. Anharmonicity, the long free paths of sound waves, any electrons' heat and a film's interfaces are left out.", "known_error": "It usually reads low, and it failed its check on films. For about 55 bulk oxide glasses at room temperature, it gave a median 0.8 of the measured value, and 0.65 to 1.1 for eight in ten. About a quarter of those were measured as diffusivities, which we multiplied by our own heat capacities. For 19 oxide and nitride films the median was 0.8 too, but that range was 0.5 to 1.6, and it predicted the changes between one laboratory's films no better than assuming none. In–Zn and In–Ga–Zn oxides read 0.45 to 0.75, and no oxide of Hf or Zr could be checked. Other temperatures are nearly unchecked, and the cold values can be much lower still, as Si₃N₄'s was at 100 K.", "cautions": ["Some of these results are doubtful; see the notes after them."], "at_300_k_w_per_m_k": 0.821, "along_x_y_and_z_at_300_k_w_per_m_k": [0.79, 0.817, 0.854], "by_temperature_w_per_m_k": {"100 K": 0.424, "150 K": 0.566, "200 K": 0.677, "250 K": 0.76, "300 K": 0.821, "400 K": 0.896, "500 K": 0.939, "600 K": 0.964}, "notes_on_the_results": {"cautions": ["In this cell, the Bragg reflections are near or over our limit for a glass, so there may be some crystalline order."]}}, "dielectric_response": {"method": "Perturbation theory in r²SCAN+rVV10 by our DFT code, on a shifted 2×2×2 mesh, with the ions' part from the harmonic modes at Γ. One soft mode can dominate that part in a cell.", "known_error": "These weren't themselves checked against measurements. In 356 oxide cells both constants were a median 2% above those of a method in VASP, whose static constant erred by about 25% against measured oxides. That one was 1.6 to 1.8 times too high for five of nine films with much La or Zr, and only 0.4 to 0.6 of the four highest measured constants, those of Nb₂O₅, SrTa₂O₆, LaLuO₃ and a bismuth borate.", "electronic_dielectric_constant": 6.09, "static_dielectric_constant": 26.0, "mean_born_charges_e": {"Hf": 4.85, "Lu": 3.84, "N": -3.35, "O": -2.77}}, "notes_on_the_results": {"remarks": ["2 of the 6 melts showed Bragg peaks at first, and ended amorphous only when cooled again, faster."]}, "run_times": ["r²SCAN+rVV10 relaxation, perturbation theory with a field and Allen–Feldman sums in our DFT code (101 atoms): 983 s on 16 vCPUs (AMD EPYC)."]}